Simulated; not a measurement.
{"formula": "Ba3Fe2ScO9", "space_group": "P-3m1", "property": "Bader charges", "method": {"name": "r²SCAN+U (U = 2.5 eV on Fe), with Bader's analysis of the density", "program": "our DFT code", "known_error": "In our tests on over 100 crystals, our DFT code's and VASP's mean charges of an element differed by 0.01 e in the median, and by about 0.3 e at most, in perchlorates, where our DFT code's match a calculation with all the electrons."}, "notes": ["Sites are numbered by element in the order of the structure's list, and are given only where an element's atoms differ by 0.05 e or more.", "A Bader charge is not an oxidation state: in a salt it's usually smaller, and in an alloy it also counts how the atoms share the space.", "Our own script averages the atoms' charges, and gives any maximum of the density on a bond between two like atoms of a non-metal or metalloid to those atoms.", "Electrons between the atoms, as in an electride, count as an atom's unless the density has a maximum there.", "The remaining notes are on the crystal's structure and ground state.", "r²SCAN+U can choose the wrong magnetic order, or give one to a crystal that really has none."], "caution": "The crystal's structure or ground state is in some doubt; see the notes after the results.", "values": {"mean_charges_e": {"Ba": 1.58, "Fe": 1.95, "Sc": 2.06, "O": -1.19}, "charges_of_unlike_sites_e": {"O1": -1.14, "O2": -1.21}, "mean_basin_volumes_Å3": {"Ba": 20.4, "Fe": 6.9, "Sc": 8.2, "O": 12.2}}, "structure": {"cell": {"a": 5.668, "c": 6.929}, "sites": [["Ba", "1a", 0, 0, 0], ["Ba", "2d", "1/3", "2/3", 0.3281], ["Fe", "2d", "1/3", "2/3", 0.8315], ["Sc", "1b", 0, 0, 0.5], ["O", "3e", 0.5, 0, 0], ["O", "6i", 0.1738, 0.8262, 0.6769]], "relaxed_in": "r²SCAN+U (U = 2.5 eV on Fe)", "starting_structure": "a calculated one from the Alexandria database"}, "ground_state": {"method": "r²SCAN+U", "program": "our DFT code", "energy_above_hull_meV_per_atom": 37, "magnetic_order": "ferromagnetic"}, "notes_on_the_results": {"notes": ["The remaining notes are on the crystal's structure and ground state.", "The crystal comes out as a metal with its U, which suits insulators: a U favours moments, and an order of charges or orbitals that would open a gap can be missed."]}, "run_times": {"this_property": ["Our DFT code, r²SCAN+U single point with Bader charges (15 atoms, 576 k-points, spin-polarised): 36 s on 16 vCPUs (AMD EPYC)."]}}